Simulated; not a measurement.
{"material": "amorphous SiO₂/largely crystalline HfO₂ with an oxide layer of 50% La and 50% Zr, at 3.6×10¹⁴ cations/cm²", "family": "thinner and thicker dipole layers between amorphous silica and largely crystalline hafnia", "design": {"dopant": "La", "codopant": "Zr", "share": 50, "cations": 4}, "added_cations_1e14_per_cm2": {"La": 1.81, "Zr": 1.81}, "method": "Learned potentials made this structure. NEP89 quenched the two films, and PET-MAD relaxed them, and then, with every mass set to 25 u, melted the middle of the stack at 5000 K, held it at 3200 K for 4.5 ps, cooled it to 1400 K in 9 ps and then to 100 K, and relaxed it. r²SCAN at 500 eV (PAW, Γ point, dipole correction) then relaxed it for up to 12 steps, towards 0.12 eV/Å. Atoms tagged 0 stayed where the potentials put them, and those tagged 2 moved as one body. The undoped stacks' and crystalline oxides' values were calculated beforehand in the DFT code, with the same PAW files. A threshold shift is the vacuum step of a blank, which is the same stack with a layer of HfO₂, less this stack's. The blank's layer has as many cations as this one. What HSE06 adds to the blank is taken from a blank with eight. No cell was tested for whether bonds still join the silica to the hafnia.", "check_against_measurements": "At this dose the method failed its check. With La, Al and Y, mean shifts from the blank were 0.165 V off, where predicting no shift gives 0.166, though the three came out in the measured order. From the stack with no layer, which wasn't the check's zero, they were 0.05 V off. The measured values were interpolated or scaled from other doses, and the other elements and quantities are unchecked at this one. Measured with La alone, in other stacks: −55 mV for each 10¹⁴/cm² (Suarez-Segovia et al., IEEE Electron Device Letters), and −0.35 V from a cap of unknown dose (Sato et al., VLSI Symposium 2008). No measured shift was compared for Zr.", "limits": "There is no silicon channel, gate metal or fixed charge, and the layer was put at the interface by hand. The potentials have no explicit long-range electrostatics. PET-MAD's energies favour large dipoles more than r²SCAN's do, so it probably exaggerates differences between layers. The slab's free faces can set its gap. The melt's height is fixed by an assumed volume for each oxide, which the added thickness mostly repeats.", "note": "This is one small glass. Its step scatters from glass to glass by 0.6 to 1.2 V, depending on the layer, so only the mean of many is a prediction. A state's shares are as the DFT code divides it among the atoms, and another division would give other shares.", "zero_of_the_shifts": "The blank only adds HfO₂ to HfO₂, which should shift nothing, yet its vacuum step lies 0.21 ± 0.05 V from that of the stack with no layer, for an unknown cause. So the zero of these shifts is unsure by about that much, and those from the blank were mostly more negative than the measured ones.", "threshold_shift_of_all_cells_V": {"mean": -0.257, "standard_error": 0.071, "cells": 127, "mean_from_the_stack_with_no_layer": -0.046}, "r2SCAN": {"vacuum_step_hafnia_less_silica_eV": 0.726, "slab_gap_eV": 3.541, "highest_filled_state_shares": {"O": 0.95, "Si": 0.0, "Hf": 0.05, "La": 0.0, "Zr": 0.0}, "lowest_empty_state_shares": {"O": 0.69, "Si": 0.3, "Hf": 0.0, "La": 0.0, "Zr": 0.0}, "threshold_shift_V": -1.713, "largest_force_left_eV_per_angstrom": 0.065, "dopants": {"La": {"effective_coordination_number": 4.3, "oxygen_bond_angstrom": 2.328, "share_of_its_oxygens_on_Si": 0.4, "share_of_its_oxygens_on_Hf": 0.5}, "Zr": {"effective_coordination_number": 5.75, "oxygen_bond_angstrom": 2.115, "share_of_its_oxygens_on_Si": 0.2, "share_of_its_oxygens_on_Hf": 0.8}}, "Si_O_Si_bridges": 42, "oxygens_on_one_Si": 10, "O_O_bonds": 0}, "structure_from_the_learned_potentials": {"cell_angstrom": [10.5, 10.5, 28.0], "elements": "O O O O O O Si O O O O Si O Si O O O O O O Si Si O O O Si O O Si Si O O Si O O O Si Si O O O Si O Si O Si O O O O O Si Si Si O O Si Si O Si O Si O Si O O O Si O O O Si O O O Hf O O O Hf Hf Hf O O O Hf Hf O O O O O O O O O O O Hf O O Hf O Hf O Hf O O Hf Hf O O Hf O O Hf Hf Hf O O O O O Hf Hf Hf O O O O O O Hf O O O Hf Hf O O Hf Hf O O La Zr O O O O O O La Zr O", "tags": "10001101011011010100010001101011110100110100101110011000110110110010001012112222121121221212222111111221211221212112211222212111121221121112221211111111111", "positions_angstrom": [[0.401, 4.155, 15.838], [0.661, 9.747, 8.248], [6.392, 0.08, 5.983], [7.056, 6.276, 7.873], [1.633, 0.527, 13.16], [6.614, 4.419, 9.85], [3.548, 4.322, 8.495], [2.103, 4.502, 13.81], [1.014, 5.761, 5.625], [2.141, 8.551, 10.174], [4.042, 0.927, 12.325], [2.032, 4.522, 5.924], [6.503, 0.55, 13.14], [6.455, 8.817, 9.962], [0.21, 8.219, 6.13], [8.344, 2.298, 9.566], [8.786, 9.761, 6.973], [3.933, 5.409, 9.644], [6.623, 9.384, 8.397], [3.448, 2.837, 9.142], [7.683, 5.137, 8.804], [5.601, 0.648, 11.86], [4.848, 4.446, 7.525], [6.923, 8.059, 6.048], [3.56, 4.6, 5.272], [10.274, 6.408, 9.62], [8.002, 3.452, 11.934], [0.083, 6.417, 8.036], [1.69, 9.977, 9.508], [8.781, 2.547, 7.997], [7.904, 8.739, 10.682], [3.965, 6.904, 15.18], [3.204, 0.284, 13.616], [5.119, 5.339, 12.047], [0.452, 0.403, 5.87], [10.167, 2.014, 12.258], [10.4, 6.648, 6.426], [6.131, 1.59, 6.55], [5.528, 4.553, 18.107], [7.415, 8.871, 14.649], [1.228, 3.154, 5.475], [0.636, 4.828, 14.39], [7.602, 1.926, 7.11], [0.953, 1.858, 6.436], [10.25, 7.829, 10.632], [5.069, 4.354, 5.919], [8.81, 5.775, 9.827], [5.58, 9.88, 10.798], [9.952, 4.385, 13.364], [2.431, 1.623, 7.045], [10.278, 2.245, 7.49], [0.421, 0.616, 12.093], [7.265, 2.936, 10.635], [3.51, 1.493, 8.238], [5.62, 2.829, 5.598], [5.017, 1.381, 7.704], [9.11, 8.548, 11.744], [9.14, 3.012, 13.064], [8.871, 6.285, 5.94], [5.2, 5.82, 10.575], [0.991, 0.459, 10.571], [7.275, 6.494, 6.281], [8.979, 7.562, 12.957], [1.433, 7.468, 11.166], [2.263, 4.556, 7.536], [8.531, 4.134, 7.865], [9.82, 9.918, 12.202], [10.399, 9.663, 6.802], [6.222, 5.468, 5.526], [3.064, 0.186, 9.047], [1.789, 7.516, 12.669], [7.186, 9.444, 6.862], [9.497, 1.112, 16.863], [3.974, 10.258, 22.716], [3.656, 1.123, 14.928], [9.145, 7.985, 18.546], [9.211, 2.611, 20.714], [7.471, 7.817, 22.67], [7.476, 10.26, 22.718], [5.722, 3.858, 22.298], [5.893, 2.624, 18.48], [7.473, 1.2, 21.193], [7.459, 1.473, 19.112], [8.456, 2.341, 14.315], [3.972, 2.565, 22.665], [2.148, 7.882, 14.801], [3.977, 6.445, 21.192], [9.224, 0.081, 20.904], [7.392, 6.405, 15.432], [3.971, 5.008, 22.724], [1.988, 1.185, 17.106], [2.217, 2.604, 20.713], [0.477, 5.004, 22.728], [9.219, 7.858, 20.713], [5.726, 0.082, 20.901], [2.584, 4.302, 17.767], [9.13, 8.919, 16.696], [5.715, 6.919, 17.169], [2.003, 2.546, 18.593], [7.435, 9.052, 18.744], [0.557, 6.679, 19.082], [5.726, 9.11, 22.29], [5.72, 2.608, 20.71], [4.005, 5.569, 17.015], [7.472, 5.009, 22.728], [9.233, 2.271, 18.473], [5.413, 9.376, 16.527], [0.467, 2.562, 22.669], [9.221, 3.859, 22.303], [5.617, 8.363, 18.638], [5.725, 5.329, 20.908], [3.964, 1.736, 18.86], [7.474, 6.448, 21.198], [3.913, 6.811, 18.98], [9.318, 6.351, 17.116], [2.227, 9.107, 22.291], [0.478, 6.442, 21.196], [0.428, 10.162, 16.725], [7.595, 6.489, 19.04], [2.233, 7.854, 20.706], [7.466, 2.566, 22.671], [3.981, 7.815, 22.664], [9.225, 5.332, 20.916], [2.277, 8.085, 18.52], [3.973, 1.196, 21.191], [0.639, 5.317, 17.438], [0.198, 3.742, 18.567], [3.911, 9.475, 18.674], [0.446, 1.317, 19.16], [0.482, 7.813, 22.662], [0.473, 9.141, 18.457], [2.225, 5.326, 20.906], [9.224, 9.111, 22.296], [4.72, 4.373, 15.625], [0.467, 6.45, 14.743], [0.475, 10.254, 22.721], [7.322, 5.483, 17.334], [3.889, 0.344, 16.953], [7.852, 3.576, 17.648], [2.222, 0.078, 20.902], [0.473, 1.194, 21.195], [2.223, 3.858, 22.298], [5.797, 7.268, 10.118], [5.726, 7.857, 20.706], [4.143, 3.713, 13.708], [5.81, 7.837, 15.296], [0.422, 9.037, 15.003], [6.009, 1.982, 10.912], [2.117, 6.72, 16.925], [5.609, 1.532, 16.852], [1.165, 6.014, 10.383], [2.442, 9.206, 16.579], [7.395, 0.651, 15.36], [9.102, 7.651, 15.048], [3.459, 9.223, 13.92]]}, "structure_after_r2SCAN": {"cell_angstrom": [10.5, 10.5, 28.0], "elements": "O O O O O O Si O O O O Si O Si O O O O O O Si Si O O O Si O O Si Si O O Si O O O Si Si O O O Si O Si O Si O O O O O Si Si Si O O Si Si O Si O Si O Si O O O Si O O O Si O O O Hf O O O Hf Hf Hf O O O Hf Hf O O O O O O O O O O O Hf O O Hf O Hf O Hf O O Hf Hf O O Hf O O Hf Hf Hf O O O O O Hf Hf Hf O O O O O O Hf O O O Hf Hf O O Hf Hf O O La Zr O O O O O O La Zr O", "tags": "10001101011011010100010001101011110100110100101110011000110110110010001012112222121121221212222111111221211221212112211222212111121221121112221211111111111", "positions_angstrom": [[0.335, 4.07, 15.515], [0.661, 9.747, 8.248], [6.392, 0.08, 5.983], [7.056, 6.276, 7.873], [1.511, 0.468, 13.075], [6.573, 4.403, 9.779], [3.548, 4.322, 8.495], [1.966, 4.47, 13.419], [1.014, 5.761, 5.625], [2.184, 8.495, 10.052], [3.858, 0.876, 12.036], [2.032, 4.522, 5.924], [6.291, 0.708, 13.007], [6.423, 8.779, 9.923], [0.21, 8.219, 6.13], [8.309, 2.27, 9.536], [8.786, 9.761, 6.973], [3.901, 5.426, 9.621], [6.623, 9.384, 8.397], [3.448, 2.837, 9.142], [7.683, 5.137, 8.804], [5.453, 0.658, 11.691], [4.848, 4.446, 7.525], [6.923, 8.059, 6.048], [3.56, 4.6, 5.272], [10.253, 6.382, 9.606], [7.828, 3.379, 11.863], [0.083, 6.417, 8.036], [1.705, 9.947, 9.482], [8.781, 2.547, 7.997], [7.896, 8.705, 10.552], [3.822, 6.851, 14.849], [3.116, 0.248, 13.391], [5.129, 5.302, 11.998], [0.452, 0.403, 5.87], [10.073, 1.999, 12.081], [10.4, 6.648, 6.426], [6.131, 1.59, 6.55], [5.38, 4.652, 17.781], [7.268, 8.842, 14.226], [1.228, 3.154, 5.475], [0.543, 4.791, 14.086], [7.602, 1.926, 7.11], [0.953, 1.858, 6.436], [10.265, 7.857, 10.486], [5.069, 4.354, 5.919], [8.795, 5.76, 9.832], [5.525, 9.812, 10.747], [9.805, 4.384, 13.109], [2.431, 1.623, 7.045], [10.278, 2.245, 7.49], [0.315, 0.592, 12.002], [7.156, 2.885, 10.539], [3.51, 1.493, 8.238], [5.62, 2.829, 5.598], [5.017, 1.381, 7.704], [9.088, 8.51, 11.61], [9.037, 2.971, 12.924], [8.871, 6.285, 5.94], [5.189, 5.802, 10.542], [0.956, 0.397, 10.52], [7.275, 6.494, 6.281], [8.968, 7.416, 12.712], [1.43, 7.451, 11.041], [2.263, 4.556, 7.536], [8.531, 4.134, 7.865], [9.711, 9.899, 12.104], [10.399, 9.663, 6.802], [6.222, 5.468, 5.526], [3.064, 0.186, 9.047], [1.733, 7.552, 12.538], [7.186, 9.444, 6.862], [9.348, 1.159, 16.534], [3.799, 10.326, 22.308], [3.564, 1.176, 14.626], [8.96, 8.07, 18.162], [9.036, 2.68, 20.306], [7.296, 7.886, 22.262], [7.302, 10.329, 22.31], [5.547, 3.927, 21.89], [5.742, 2.71, 18.105], [7.298, 1.269, 20.785], [7.297, 1.548, 18.71], [8.425, 2.263, 14.175], [3.797, 2.633, 22.257], [2.021, 7.886, 14.612], [3.802, 6.514, 20.784], [9.049, 0.15, 20.496], [7.186, 6.417, 15.051], [3.796, 5.077, 22.316], [1.841, 1.262, 16.711], [2.042, 2.673, 20.305], [0.302, 5.073, 22.32], [9.044, 7.927, 20.304], [5.551, 0.15, 20.493], [2.401, 4.41, 17.422], [8.894, 9.032, 16.32], [5.554, 6.987, 16.782], [1.822, 2.637, 18.195], [7.266, 9.138, 18.374], [0.378, 6.74, 18.672], [5.551, 9.178, 21.882], [5.544, 2.677, 20.302], [3.853, 5.626, 16.683], [7.297, 5.078, 22.32], [9.069, 2.373, 18.099], [5.266, 9.425, 16.165], [0.292, 2.631, 22.26], [9.046, 3.928, 21.894], [5.465, 8.42, 18.248], [5.55, 5.398, 20.5], [3.791, 1.815, 18.454], [7.299, 6.517, 20.79], [3.749, 6.881, 18.59], [9.144, 6.443, 16.699], [2.052, 9.175, 21.883], [0.302, 6.511, 20.788], [0.292, 10.254, 16.381], [7.432, 6.571, 18.633], [2.058, 7.922, 20.298], [7.291, 2.635, 22.263], [3.806, 7.884, 22.256], [9.05, 5.401, 20.508], [2.118, 8.168, 18.172], [3.798, 1.264, 20.782], [0.478, 5.397, 17.021], [0.019, 3.844, 18.18], [3.764, 9.548, 18.341], [0.283, 1.395, 18.749], [0.307, 7.882, 22.254], [0.299, 9.205, 18.073], [2.05, 5.395, 20.498], [9.05, 9.18, 21.888], [4.54, 4.323, 15.374], [0.382, 6.39, 14.532], [0.3, 10.322, 22.313], [7.132, 5.541, 16.944], [3.756, 0.426, 16.657], [7.668, 3.639, 17.25], [2.047, 0.147, 20.494], [0.298, 1.263, 20.787], [2.048, 3.927, 21.89], [5.778, 7.239, 10.063], [5.551, 7.926, 20.298], [3.999, 3.587, 13.491], [5.615, 7.888, 14.896], [0.269, 9.004, 14.737], [5.874, 1.941, 10.68], [1.974, 6.818, 16.573], [5.48, 1.572, 16.513], [1.14, 5.97, 10.346], [2.312, 9.29, 16.26], [7.296, 0.556, 15.212], [8.94, 7.639, 14.781], [3.455, 9.208, 13.707]]}, "run_times": ["melt and quench of 2 cells with the learned potential PET-MAD, 64 runs (155 atoms): 3,767 to 5,596 s each on 4 vCPUs (AMD EPYC, Intel Xeon).", "r²SCAN relaxation, 128 runs (155 atoms): 109 to 782 s each on 16 vCPUs (AMD EPYC, Intel Xeon).", "HSE06 single point, 3 runs (155 atoms): 532 to 714 s each on 16 vCPUs (AMD EPYC, Intel Xeon)."]}